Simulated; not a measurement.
{"formula": "TiCr2AlC2", "space_group": "P6_3/mmc", "property": "phonon spectrum", "method": {"name": "harmonic phonons by finite displacements in r²SCAN", "program": "The DFT code for the forces and phonopy 4.13 for the interpolation, with our own scripts for the force constants and sums", "known_error": "In our tests on crystals that r²SCAN makes magnetic metals, the highest optical frequency at Γ, without any longitudinal shift, was typically 4% from the measured one and at worst 19% (12 crystals), but it gave a stable ferromagnet (hcp Co) a large imaginary mode in two programs."}, "notes": ["The force constants are from frozen waves at 10 distinct wavevectors, on a superlattice that is at least 11 Å across.", "The k-mesh stands for a supercell 41 Å across, and not the 48 or more that we aim at in a metal, to keep within our limits on one calculation's memory and time.", "In its magnetic state the force constants repeat in a cell 2 times the primitive one, in which modes are counted.", "The electrons are smeared by 0.15 eV, which weakens any anomaly that comes from the Fermi surface.", "The modes are counted in a larger cell than the crystal's primitive one, and each wave holds several of the crystal's own. So Γ, the zone's boundary and a wave that doubles the cell are here the larger cell's, and no frequency counts as the crystal's value at one of those.", "The sums over the modes are given whether or not the crystal survives to each temperature, and leave out anharmonicity, thermal expansion, the electrons' part and the spins' part.", "The k-points can move a metal's low modes far: in our tests a denser mesh raised one by half in one metal, and made a large imaginary one real in another.", "An instability that the Fermi surface causes between the calculated wavevectors could be missed, as could a weak one to a uniform strain.", "The Debye temperature is that of a Debye spectrum with the same mean frequency, and can lie far from the usual one, which rests on the sound waves.", "Wavevectors q are in the reciprocal axes of the conventional cell.", "The remaining notes are on the crystal's structure and ground state.", "r²SCAN can give a metal moments that are too large, or that the real one lacks, and can choose the wrong order."], "caution": "The crystal's structure or ground state is in some doubt; see the notes after the results.", "structure": {"cell": {"a": 2.937, "c": 17.887}, "sites": [["Ti", "2a", 0, 0, 0], ["Cr", "4f", "1/3", "2/3", 0.1316], ["Al", "2b", 0, 0, 0.25], ["C", "4f", "1/3", "2/3", 0.5737]], "relaxed_in": "r²SCAN", "starting_structure": "a calculated one from the Materials Cloud three-dimensional crystals database, as copied in the data set Massive Atomic Diversity"}, "values": {"has_imaginary_modes": false, "highest_frequency_cm-1": 705, "dispersion_in_the_larger_cell_cm-1": {"(ζ, 0, 0)": {"ζ = 0": [0, 0, 0, 74, 78, 118, 122, 127, 166, 167, 172, 176, 183, 190, 195, 197, 201, 237, 241, 241, 243, 244, 246, 248, 250, 250, 252, 253, 253, 253, 256, 274, 293, 295, 301, 301, 301, 317, 319, 321, 321, 330, 330, 348, 387, 395, 426, 426, 579, 581, 592, 596, 611, 611, 627, 628, 632, 634, 634, 634, 642, 642, 644, 645, 649, 649, 659, 662, 663, 666, 697, 697], "ζ = 1/8*": [78, 81, 106, 113, 129, 131, 138, 182, 182, 184, 184, 189, 191, 193, 207, 208, 210, 210, 217, 232, 233, 235, 244, 244, 244, 245, 253, 258, 259, 269, 270, 279, 280, 291, 293, 295, 298, 307, 309, 322, 326, 339, 343, 347, 377, 386, 398, 399, 583, 584, 597, 599, 611, 612, 616, 619, 633, 634, 636, 636, 643, 643, 643, 644, 649, 649, 662, 663, 669, 671, 689, 690], "ζ = 1/4": [149, 149, 153, 153, 163, 163, 166, 166, 178, 178, 196, 196, 205, 205, 212, 212, 218, 218, 223, 223, 224, 224, 245, 245, 247, 247, 254, 254, 258, 258, 275, 275, 278, 278, 282, 282, 312, 312, 319, 319, 337, 337, 350, 350, 358, 358, 364, 364, 594, 594, 595, 595, 609, 609, 610, 610, 637, 637, 637, 637, 642, 642, 642, 642, 657, 657, 658, 658, 677, 677, 678, 678]}, "(ζ, ζ, 0)": {"ζ = 0": [0, 0, 0, 74, 78, 118, 122, 127, 166, 167, 172, 176, 183, 190, 195, 197, 201, 237, 241, 241, 243, 244, 246, 248, 250, 250, 252, 253, 253, 253, 256, 274, 293, 295, 301, 301, 301, 317, 319, 321, 321, 330, 330, 348, 387, 395, 426, 426, 579, 581, 592, 596, 611, 611, 627, 628, 632, 634, 634, 634, 642, 642, 644, 645, 649, 649, 659, 662, 663, 666, 697, 697], "ζ = 1/3*": [162, 174, 182, 183, 196, 209, 213, 216, 220, 224, 232, 235, 236, 240, 240, 248, 255, 256, 262, 263, 264, 266, 268, 270, 271, 285, 286, 287, 288, 288, 291, 292, 300, 301, 303, 307, 314, 320, 323, 323, 354, 355, 355, 361, 382, 382, 384, 384, 593, 594, 597, 598, 600, 602, 606, 607, 632, 632, 633, 633, 649, 650, 653, 653, 664, 664, 678, 679, 681, 681, 703, 704], "ζ = 1/2": [186, 186, 186, 186, 226, 226, 232, 232, 235, 235, 242, 242, 242, 242, 247, 247, 255, 255, 257, 257, 259, 259, 260, 260, 288, 288, 294, 294, 298, 298, 298, 298, 314, 314, 318, 318, 320, 320, 322, 322, 330, 330, 331, 331, 430, 430, 430, 430, 580, 580, 580, 580, 617, 617, 618, 618, 638, 638, 639, 639, 640, 640, 640, 640, 671, 671, 672, 672, 687, 687, 691, 691]}, "(0, 0, ζ)": {"ζ = 0": [0, 0, 0, 74, 78, 118, 122, 127, 166, 167, 172, 176, 183, 190, 195, 197, 201, 237, 241, 241, 243, 244, 246, 248, 250, 250, 252, 253, 253, 253, 256, 274, 293, 295, 301, 301, 301, 317, 319, 321, 321, 330, 330, 348, 387, 395, 426, 426, 579, 581, 592, 596, 611, 611, 627, 628, 632, 634, 634, 634, 642, 642, 644, 645, 649, 649, 659, 662, 663, 666, 697, 697], "ζ = 1/4*": [23, 24, 38, 64, 68, 109, 125, 130, 154, 160, 177, 185, 189, 195, 196, 199, 199, 238, 240, 240, 244, 244, 245, 248, 249, 251, 252, 252, 253, 253, 256, 260, 293, 295, 301, 301, 314, 317, 319, 320, 320, 330, 330, 343, 388, 394, 426, 426, 579, 580, 592, 595, 611, 611, 627, 628, 633, 633, 634, 634, 642, 642, 644, 645, 649, 649, 660, 662, 663, 665, 697, 697], "ζ = 1/2": [45, 45, 48, 48, 75, 75, 140, 140, 145, 145, 185, 185, 194, 194, 196, 196, 225, 225, 239, 239, 245, 245, 246, 246, 248, 248, 252, 252, 253, 253, 255, 255, 294, 294, 301, 301, 318, 318, 320, 320, 330, 330, 331, 331, 392, 392, 426, 426, 580, 580, 594, 594, 611, 611, 628, 628, 633, 633, 634, 634, 642, 642, 645, 645, 649, 649, 662, 662, 662, 662, 697, 697]}}, "density_of_states": {"bin_width_cm-1": 40, "percent_of_modes": [0, 0, 1, 2, 7, 13, 17, 12, 9, 3, 2, 0, 0, 0, 5, 11, 12, 4]}, "mean_frequency_cm-1": 390, "mean_frequency_by_element_cm-1": {"Ti": 319, "Cr": 265, "Al": 256, "C": 617}, "debye_temperature_of_the_mean_frequency_K": 748, "widest_gap_cm-1": 149, "branch_groups": [{"branches": 48, "range_cm-1": [0, 430], "kinetic_energy_percent": {"Cr": 48, "Al": 25, "Ti": 24}}, {"branches": 24, "range_cm-1": [579, 705], "kinetic_energy_percent": {"C": 95}}], "zero_point_energy_meV_per_atom": 72.5, "vibrational_free_energy_meV_per_atom": {"50 K": 73, "100 K": 72, "200 K": 66, "298 K": 53, "600 K": -22, "1000 K": -176}, "vibrational_entropy_J_per_K_mol_atoms": {"50 K": 0.3, "100 K": 2.4, "200 K": 9.4, "298 K": 15.9, "600 K": 30.6, "1000 K": 42.7}, "isochoric_heat_capacity_J_per_K_mol_atoms": {"50 K": 1.0, "100 K": 6.0, "200 K": 14.1, "298 K": 18.4, "600 K": 22.9, "1000 K": 24.2}, "isochoric_specific_heat_at_298_K_J_per_g_K": 0.545, "mean_on_site_force_constant_N_per_m": {"Ti": 312, "Cr": 242, "Al": 110, "C": 277}, "rms_displacement_along_one_axis_at_298_K_Å": {"Ti": 0.05, "Cr": 0.055, "Al": 0.075, "C": 0.059}, "rms_displacement_along_one_axis_at_0_K_Å": {"Ti": 0.035, "Cr": 0.037, "Al": 0.051, "C": 0.05}, "rms_displacement_by_axis_at_298_K_Å": {"Ti": {"c": 0.054, "perpendicular to c": 0.048}, "Cr": {"c": 0.053, "perpendicular to c": 0.056}, "Al": {"c": 0.063, "perpendicular to c": 0.08}, "C": {"c": 0.062, "perpendicular to c": 0.058}}}, "ground_state": {"method": "r²SCAN", "program": "dft", "energy_above_hull_meV_per_atom": 0, "magnetic_order": "antiferromagnetic"}, "notes_on_the_results": {"notes": ["At Γ the optical modes are at 74, 78, 118, 122, 127, 166, 167, 172, 176, 183, 190, 195, 197, 201, 237, 241, 241, 243, 244, 246, 248, 250, 250, 252, 253, 253, 253, 256, 274, 293, 295, 301, 301, 301, 317, 319, 321, 321, 330, 330, 348, 387, 395, 426, 426, 579, 581, 592, 596, 611, 611, 627, 628, 632, 634, 634, 634, 642, 642, 644, 645, 649 (×2), 659, 662, 663, 666, 697 and 697 cm⁻¹.", "On the zone's boundary, where a wave doubles the cell, the lowest mode at each point is 45 cm⁻¹ at q = (0, 0, 1/2), 149 cm⁻¹ at q = (1/4, 0, 0), 151 cm⁻¹ at q = (1/4, 0, 1/2), 186 cm⁻¹ at q = (1/2, 0, 0), 186 cm⁻¹ at q = (1/2, 0, 1/2), 208 cm⁻¹ at q = (1/4, 1/4, 0) and 213 cm⁻¹ at q = (1/4, 1/4, 1/2). The softest has 52% of its kinetic energy on Cr, 25% on Ti, 12% on C and 11% on Al, and moves the atoms mostly perpendicular to c.", "The forces are those of its calculated antiferromagnetic order at 0 K.", "The dispersion's lines are in the reciprocal axes of the conventional cell, and run from Γ up to the wave that doubles the cell in which modes are counted, so each point also has the modes that are folded onto it. A point with * is interpolated, which is least sure for the lowest branches, and can make a real mode imaginary. The moments make some equivalent directions unlike. Each line is only one of those, and its indices don't say which.", "The remaining notes are on the crystal's structure and ground state.", "A non-collinear magnetic order, of which none was calculated, is likely to be lower.", "In its magnetic order, a distortion shifts atoms by up to 0.01 Å, which is averaged out in the structure that is given."]}, "run_times": {"this_property": ["r²SCAN single point, 124 runs (spin-polarised): from 43 s (48 atoms, 96 k-points) to 35 min (192 atoms, 24 k-points) on 16 vCPUs, summing to 15 h.", "phonopy, phonon spectrum and thermal properties from given force constants (24 atoms): 2 s on 4 vCPUs (AMD EPYC).", "phonopy, phonon density of states from given force constants (24 atoms): 2 s on 4 vCPUs (AMD EPYC).", "phonopy, phonon dispersion from given force constants (24 atoms): 2 s on 4 vCPUs (AMD EPYC).", "Together these used 247 vCPU-hours."]}}